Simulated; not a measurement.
{"material": "Fm-3m Ir(110) on P6₃/mmc Ti(10-11)", "family": "joints between two conductors", "design": {"substrate": "Ti", "film": "Ir", "fit": 1}, "method": "One abrupt interface between two stoichiometric slabs in vacuum, at 0 K, with the film strained to the substrate. Indices are on the axes of each space group's standard setting. Each crystal was relaxed beforehand in r²SCAN+rVV10 in VASP. The learned potential PET-MAD ranked its faces and endings, and with D3 chose the arrangement, and but for magnetic metals and some other magnets set the film's thinning and inner displacements and each slab's far face, which DFT holds as they are. r²SCAN+rVV10 in our DFT code (PAW, 480 eV, dipole correction) relaxed up to 6 Å on each side of the interface, and the same atoms of each slab alone, for up to three pairs of endings. The values are those of the pair with the highest work of separation less the cost of its two cuts, which is the potential's less what the bare slabs gain in DFT.", "check_against_measurements": {"summary": "The works were compared with published values for 30 pairs. The 6 pairs of solid elements, whose values rest on estimated surface energies, were 0.27 J/m² off (root mean square), but the 24 of a metal on a carbide, nitride or boride, mostly measured as liquid drops and then raised by 28% (the median by which the solid metals' calculated surface energies exceed their liquids' measured surface tensions), were 1.3 J/m² too high on average, and their differences hardly beat predicting none (1.15 against 1.26 J/m²). The work functions of 41 faces, nearly all of elements, were 0.31 eV off, and 0.11 eV too low on average. Works between other compounds, and the distance, are unchecked. About a fifth of the library was added after this comparison: most of its magnets, ordered alloys and semimetals, every crystal of over 24 atoms, and those with Pr, Nd or a noble gas.", "properties": {"work of separation": {"bar": "missed, with an error in a change of 1.18 J/m², against a bar of 0.45 and 1.44 for predicting no change", "least_change_taken_as_resolved": "1.45 J/m²"}, "contact potential": {"bar": "missed, with an error in a change of 0.41 eV, against a bar of 0.30 and 0.82 for predicting no change", "least_change_taken_as_resolved": "0.45 eV"}}}, "warnings": ["Nothing tests how far the two crystals would react in time, or whether this interface could be grown. Other faces, endings or oxygen contents can give very different values."], "caution": "Some of these results are doubtful; see the notes after them.", "substrate": {"formula": "Ti", "space_group": "P6_3/mmc", "lattice_lengths_A": [2.93, 2.93, 4.638], "face": "(10-11)", "cells_in_the_ending": 1, "outer_planes_before_relaxing": "Ti, Ti at 0.4 Å, Ti at 2.2 Å, Ti at 2.6 Å", "bare_work_function_eV": 4.05}, "film": {"formula": "Ir", "space_group": "Fm-3m", "lattice_lengths_A": [3.833, 3.833, 3.833], "face": "(110)", "cells_in_the_ending": 1, "outer_planes_before_relaxing": "Ir, Ir at 1.4 Å, Ir at 2.7 Å", "note": "The lattice lengths are the unstrained crystal's, and the bare levels the strained film's.", "bare_work_function_eV": 5.03}, "fit": "6 cells of Ir(110) on 4 of Ti(10-11), with [1-10] along [2-1-1-3], in 62.0 Å² and 102 atoms; the film is strained by +2.0% and −2.5% in the plane and +0.5% along its normal", "values": {"work_of_separation_J_per_m2": 6.77, "shortest_distance_across_A": 2.39, "contact_potential_eV": 0.98}, "standard_errors": {}, "definitions": {"work_of_separation_J_per_m2": "The energy to part the interface into two relaxed slabs, with the film still strained.", "shortest_distance_across_A": "The shortest distance between an atom of the substrate and one of the film.", "contact_potential_eV": "The film's work function less the substrate's, on the bare faces that join."}, "search": ["the learned potential PET-MAD, with D3's dispersion, relaxed 32 placings, and has a work of separation of 6.79 J/m² for this one", "Ti ends, before relaxing and in one cell of its face, in Ti, Ti at 0.4 Å, Ti at 2.2 Å, Ti at 2.6 Å"], "other_endings": [], "bonding": "shortest distance across 2.39 Å (Ir–Ti, the film's atom first); contacts within 1.17 times their covalent radii and 0.7 Å of both atoms' shortest: Ir–Ti 45.2 per nm² at 2.39–3.10 Å", "structure": {"cell_A": [[1.465, 5.286, 0.0], [-10.255, 5.286, 0.0], [0.0, 0.0, 38.4]], "symbols": "Ti Ti Ti Ti Ti Ti Ti Ti Ti Ti Ti Ti Ti Ti Ti Ti Ti Ti Ti Ti Ti Ti Ti Ti Ti Ti Ti Ti Ti Ti Ti Ti Ti Ti Ti Ti Ti Ti Ti Ti Ti Ti Ti Ti Ti Ti Ti Ti Ir Ir Ir Ir Ir Ir Ir Ir Ir Ir Ir Ir Ir Ir Ir Ir Ir Ir Ir Ir Ir Ir Ir Ir Ir Ir Ir Ir Ir Ir Ir Ir Ir Ir Ir Ir Ir Ir Ir Ir Ir Ir Ir Ir Ir Ir Ir Ir Ir Ir Ir Ir Ir Ir", "substrate_atoms": 48, "positions_from_the_learned_potential_A": [[-8.8, 5.17, 7.32], [-5.87, 8.02, 7.71], [-7.32, 6.29, 9.35], [-7.33, 9.17, 9.78], [-5.86, 7.53, 11.62], [-7.32, 5.09, 11.98], [-7.32, 8.75, 13.84], [-5.88, 6.37, 14.14], [-7.29, 4.64, 15.74], [-7.33, 7.24, 16.7], [-5.28, 6.79, 18.98], [-7.33, 4.28, 18.2], [-5.87, 5.17, 7.32], [-4.41, 2.74, 7.71], [-4.39, 6.29, 9.35], [-5.86, 3.88, 9.78], [-2.93, 7.53, 11.62], [-4.39, 5.09, 11.98], [-5.86, 3.46, 13.84], [-2.91, 6.29, 14.15], [-4.49, 4.86, 15.97], [-4.43, 7.58, 16.37], [-2.69, 6.22, 18.27], [-4.68, 3.82, 18.32], [-0.01, 5.17, 7.32], [-8.8, 8.02, 7.71], [0.0, 1.01, 9.35], [-0.0, 3.88, 9.78], [-8.79, 7.53, 11.62], [-8.79, 10.38, 11.98], [0.0, 3.46, 13.84], [-8.84, 6.34, 14.22], [-8.55, 9.83, 16.25], [0.04, 2.21, 16.46], [-9.41, 5.61, 18.94], [-8.82, 8.3, 18.88], [-2.94, 5.17, 7.32], [-1.48, 2.74, 7.71], [-1.46, 6.29, 9.35], [-2.93, 3.88, 9.78], [-1.47, 2.24, 11.62], [-1.46, 5.09, 11.98], [-2.93, 3.46, 13.84], [-1.41, 0.98, 14.32], [-1.58, 4.66, 16.1], [-2.99, 2.3, 16.31], [-0.09, 5.66, 18.09], [-2.01, 3.35, 18.86], [-6.63, 8.72, 31.08], [-5.17, 6.95, 29.87], [-6.64, 8.72, 28.47], [-5.17, 6.95, 27.08], [-6.64, 8.72, 25.76], [-5.18, 6.95, 24.4], [-6.64, 8.71, 23.01], [-5.15, 6.97, 21.66], [-6.66, 8.68, 20.28], [-4.44, 2.55, 31.08], [-1.51, 6.07, 29.87], [-4.44, 2.55, 28.47], [-1.51, 6.07, 27.08], [-4.44, 2.55, 25.76], [-1.51, 6.07, 24.38], [-4.45, 2.56, 23.04], [-1.51, 6.08, 21.69], [-4.42, 2.5, 20.32], [-7.37, 6.07, 31.08], [-5.9, 4.31, 29.87], [-7.37, 6.07, 28.47], [-5.91, 4.31, 27.08], [-7.37, 6.07, 25.76], [-5.91, 4.31, 24.37], [-7.38, 6.08, 22.97], [-5.9, 4.32, 21.63], [-7.34, 6.09, 20.17], [-3.7, 5.19, 31.08], [-2.24, 3.43, 29.87], [-3.71, 5.19, 28.47], [-2.24, 3.43, 27.08], [-3.71, 5.19, 25.76], [-2.24, 3.43, 24.4], [-3.71, 5.19, 23.02], [-2.24, 3.43, 21.67], [-3.68, 5.15, 20.29], [-0.04, 4.31, 31.08], [-8.83, 7.83, 29.87], [-0.04, 4.31, 28.47], [-8.84, 7.83, 27.08], [-0.05, 4.31, 25.76], [-8.83, 7.83, 24.4], [-0.03, 4.3, 23.02], [-8.86, 7.82, 21.62], [-0.1, 4.35, 20.27], [-0.77, 1.67, 31.08], [-9.57, 5.19, 29.87], [-0.78, 1.67, 28.47], [-9.57, 5.19, 27.08], [-0.78, 1.67, 25.76], [-9.56, 5.2, 24.41], [-0.77, 1.66, 23.0], [-9.57, 5.16, 21.69], [-0.79, 1.67, 20.25]], "relaxed_positions_A": [[-8.8, 5.17, 7.32], [-5.87, 8.02, 7.71], [-7.32, 6.29, 9.35], [-7.33, 9.17, 9.78], [-5.86, 7.53, 11.62], [-7.32, 5.09, 11.98], [-7.32, 8.75, 13.84], [-5.85, 6.36, 14.13], [-7.25, 4.68, 15.77], [-7.39, 7.23, 16.83], [-5.31, 6.73, 19.0], [-7.35, 4.19, 18.24], [-5.87, 5.17, 7.32], [-4.41, 2.74, 7.71], [-4.39, 6.29, 9.35], [-5.86, 3.88, 9.78], [-2.93, 7.53, 11.62], [-4.39, 5.09, 11.98], [-5.86, 3.46, 13.84], [-2.92, 6.32, 14.18], [-4.48, 4.76, 15.95], [-4.52, 7.5, 16.42], [-2.68, 6.2, 18.33], [-4.71, 3.8, 18.36], [-0.01, 5.17, 7.32], [-8.8, 8.02, 7.71], [0.0, 1.01, 9.35], [-0.0, 3.88, 9.78], [-8.79, 7.53, 11.62], [-8.79, 10.38, 11.98], [0.0, 3.46, 13.84], [-8.85, 6.3, 14.21], [-8.54, 9.86, 16.23], [0.06, 2.2, 16.5], [-9.4, 5.65, 18.93], [-8.83, 8.33, 18.94], [-2.94, 5.17, 7.32], [-1.48, 2.74, 7.71], [-1.46, 6.29, 9.35], [-2.93, 3.88, 9.78], [-1.47, 2.24, 11.62], [-1.46, 5.09, 11.98], [-2.93, 3.46, 13.84], [-1.45, 0.99, 14.34], [-1.6, 4.63, 16.14], [-3.02, 2.28, 16.34], [-0.1, 5.62, 18.1], [-2.03, 3.34, 18.88], [-6.65, 8.71, 31.13], [-5.18, 6.95, 29.92], [-6.65, 8.71, 28.52], [-5.19, 6.95, 27.14], [-6.65, 8.71, 25.82], [-5.2, 6.94, 24.46], [-6.66, 8.7, 23.07], [-5.17, 6.96, 21.69], [-6.69, 8.67, 20.35], [-4.45, 2.54, 31.13], [-1.52, 6.06, 29.92], [-4.45, 2.54, 28.52], [-1.53, 6.06, 27.14], [-4.46, 2.54, 25.82], [-1.53, 6.06, 24.43], [-4.46, 2.55, 23.09], [-1.52, 6.09, 21.74], [-4.44, 2.52, 20.39], [-7.38, 6.07, 31.13], [-5.92, 4.3, 29.92], [-7.38, 6.07, 28.52], [-5.92, 4.3, 27.14], [-7.39, 6.07, 25.82], [-5.93, 4.31, 24.42], [-7.4, 6.07, 23.03], [-5.93, 4.31, 21.7], [-7.36, 6.07, 20.24], [-3.72, 5.18, 31.13], [-2.25, 3.42, 29.92], [-3.72, 5.18, 28.52], [-2.26, 3.42, 27.14], [-3.72, 5.18, 25.82], [-2.26, 3.42, 24.45], [-3.73, 5.18, 23.07], [-2.24, 3.42, 21.71], [-3.71, 5.15, 20.36], [-0.06, 4.3, 31.13], [-8.85, 7.83, 29.92], [-0.06, 4.3, 28.52], [-8.85, 7.83, 27.14], [-0.06, 4.3, 25.82], [-8.85, 7.82, 24.45], [-0.06, 4.29, 23.08], [-8.88, 7.81, 21.69], [-0.12, 4.35, 20.33], [-0.79, 1.66, 31.13], [-9.58, 5.18, 29.92], [-0.79, 1.66, 28.52], [-9.58, 5.18, 27.14], [-0.79, 1.66, 25.82], [-9.58, 5.18, 24.45], [-0.79, 1.65, 23.06], [-9.59, 5.16, 21.73], [-0.81, 1.66, 20.3]], "largest_force_eV_per_A": 0.07}, "notes_on_the_results": {"warnings": ["The joined cell has rearranged, moving an atom of Ti in Ti by 1.2 Å, and another search could end elsewhere."]}, "run_times": ["structure search with the learned potential PET-MAD and D3 (102 atoms): 185 s on 16 vCPUs (AMD EPYC).", "r²SCAN+rVV10 relaxation of a slab in our DFT code, 3 runs (48 to 102 atoms): 39 to 416 s each on 16 vCPUs (AMD EPYC).", "r²SCAN+rVV10 single point of a slab in our DFT code, 3 runs (48 to 102 atoms): 29 to 346 s each on 16 vCPUs (AMD EPYC)."]}